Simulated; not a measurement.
{"formula": "YAgAuSi2", "space_group": "I-4m2", "property": "plasma frequency and Fermi velocity", "method": {"name": "r²SCAN", "program": "The DFT code and BoltzTraP2 26.3.1", "known_error": "In our tests on 28 metals, its plasma frequencies missed the measured ones by 13% in the median and were mostly too high, most of all in the magnets Fe and FeSn, at 1.7 and 2.6 times the measured."}, "notes": ["BoltzTraP2 interpolated the bands from 210 irreducible k-points. The sums over the Fermi surface are at 300 K, without spin–orbit coupling. The plasma frequency is Drude's, unscreened. All electrons are taken to have one mean free path λ, which isn't calculated. Correlations that make electrons heavier are left out."], "values": {"plasma_frequency_eV": 4.6, "rms_fermi_velocity_1e5_m_per_s": 8.73, "resistivity_times_mean_free_path_1e-16_ohm_m2": 20.7, "lowest_plasma_frequency_eV": 4.34, "highest_plasma_frequency_eV": 4.73, "resistivity_times_mean_free_path_along_best_axis_1e-16_ohm_m2": 20.6, "resistivity_times_mean_free_path_along_worst_axis_1e-16_ohm_m2": 20.8}, "structure": {"cell": {"a": 4.177, "c": 10.484}, "sites": [["Y", "2a", 0, 0, 0], ["Ag", "2c", 0, 0.5, 0.25], ["Au", "2d", 0, 0.5, 0.75], ["Si", "4e", 0, 0, 0.3911]], "relaxed_in": "r²SCAN", "starting_structure": "a calculated one from the Open Quantum Materials Database"}, "ground_state": {"method": "r²SCAN", "program": "dft", "energy_above_hull_meV_per_atom": 31, "magnetic_order": "none"}, "notes_on_the_results": {"notes": ["The plasma frequency is 4.73 eV in the ab plane and 4.34 along c, with a root mean square of 4.60. On their own k-mesh, these sums have 0.19 states per eV and atom at the Fermi level.", "The resistivity times λ is 20.8 × 10⁻¹⁶ Ω m² in the ab plane and 20.6 along c, with a harmonic mean of 20.7."]}, "run_times": {"this_property": ["r²SCAN single point with band energies, 3 runs (5 atoms, 512 k-points): from 14 s (bands at 89 k-points) to 26 s (bands at 320 k-points) on 4 vCPUs (AMD EPYC), summing to 55 s.", "BoltzTraP2, band interpolation and Boltzmann transport, 2 runs (5 atoms, 3 bands): 6 s (89 irreducible k-points) and 6 s (210 irreducible k-points) on 4 vCPUs (AMD EPYC).", "Together these used 4.5 vCPU-minutes."]}}